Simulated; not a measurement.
{"formula": "OsSe2", "space_group": "Pa-3", "property": "relaxed structure and ground state", "method": {"name": "HSEsol", "program": "dft", "in_general": "The crystal is relaxed with density functional theory in a plane-wave PAW code, using HSEsol, a hybrid of PBEsol with a quarter of exact exchange at short range, with spin. DFT starts from a learned potential's guess (PET-MAD or PET-OMat) where that lies near the starting structure, and from the starting structure too where the guess goes far. A few collinear magnetic orders are tried wherever a moment survives, and the relaxation keeps the starting symmetry unless such an order lowers it. All this is at 0 K, for perfectly ordered crystals, without zero-point energy, spin–orbit coupling, a Hubbard U or long-range dispersion forces. Here r²SCAN relaxes each crystal first and searches its magnetic orders. HSEsol then relaxes it again on a coarser k-mesh, and its energy is corrected to the usual mesh by the change that r²SCAN shows between the two. In HSE06, where we tested it, that leaves an error of about 2 meV per atom in an insulator, and up to 20 in a metal. Where both functionals give a crystal no moments and a gap of over 0.15 eV, and r²SCAN shows that the coarser mesh displaces its structure, that is corrected in the same way.", "caveats": ["HSEsol keeps HSE06's screening length, which HSE06's authors chose partly by its agreement with 13 solids' measured band gaps, and this crystal may have been among them."]}, "structure": {"cell": {"a": 5.898}, "sites": [["Os", "4a", 0, 0, 0], ["Se", "8c", 0.3804, 0.3804, 0.3804]], "relaxed_in": "HSEsol", "starting_structure": "a measured one from the Crystallography Open Database", "before_relaxation": {"space_group": "Pa-3", "cell": {"a": 5.946}, "sites": [["Os", "4a", 0, 0, 0], ["Se", "8c", 0.382, 0.382, 0.382]]}}, "values": {"volume_Å3_per_atom": 17.1, "density_g_per_cm3": 11.27, "formation_energy_eV_per_atom": -0.419, "band_gap_eV": 0.67, "least_direct_gap_eV": 0.87, "magnetic_order": "none"}, "measured": ["Measured at an unlisted temperature: a = 5.946 Å (Stassen and Heyding, Canadian Journal of Chemistry, 1968; COD 9012407). The relaxed volume is 2.4% smaller. In the measured cell, the relaxed fractional coordinates put every atom within 0.02 Å of its measured place."], "notes_on_the_results": {"notes": ["Relaxed OsSe₂: space group Pa-3, 12 atoms in the primitive cell, 17.10 Å³ per atom, 11.27 g/cm³", "Neighbours: Os has 6 Se at 2.46 Å [OsSe₆ octahedron, angles 85 to 95°]. Se has 1 Se at 2.44 Å and 3 Os at 2.46 Å.", "Formation energy: −0.419 eV per atom, from hcp Os (space group P6_3/mmc) and trigonal Se (space group P3_121).", "Magnetism: no moments. No lower state with moments came from a search in r²SCAN, or from a start with high spins in HSEsol.", "r²SCAN had relaxed the crystal to 17.78 Å³ per atom.", "Band gap (HSEsol): 0.67 eV, indirect, from a point near k = (0.4, 0, 0) to Γ. The least direct gap is 0.87 eV, at Γ. On this structure r²SCAN's gap is 0.12 eV, and its least direct gap is 0.44 eV. Here k is in the reciprocal axes of the conventional cell."]}, "run_times": {"this_calculation": ["r²SCAN single point, 7 runs (12 atoms): from 4 s (54 k-points) to 25 s (250 k-points, spin-polarised, light settings) on 4 vCPUs, summing to 80 s.", "r²SCAN relaxation (12 atoms, 250 k-points, 5 steps): 14 s on 4 vCPUs (AMD EPYC 9R14).", "r²SCAN+U single point, 2 runs (12 atoms): 7 s (54 k-points, spin-polarised) and 11 s (250 k-points) on 4 vCPUs (AMD EPYC).", "HSEsol single point, 6 runs (12 atoms): from 48 s (5×5×5 k-mesh) to 2.0 min (54 k-points, spin-polarised) on 16 vCPUs, summing to 6.8 min.", "PBEsol+U single point (12 atoms, 3×3×3 k-mesh, spin-polarised): 6 s on 4 vCPUs (AMD EPYC).", "HSEsol relaxation (12 atoms, 54 k-points, 5 steps): 1.8 min on 16 vCPUs (AMD EPYC).", "r²SCAN single point with band energies, 2 runs (12 atoms, 108 k-points): 6 s (bands at 15 k-points) and 10 s (bands at 65 k-points) on 4 vCPUs (AMD EPYC).", "HSEsol single point with band energies (12 atoms, 5×5×5 k-mesh, bands at 3 k-points): 2.4 min on 16 vCPUs (Intel Xeon).", "Together these used 3.1 vCPU-hours."]}}